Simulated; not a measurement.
{"property": "core-level binding energies and their shifts (XPS)", "surface": "hydroxylated α-Al₂O₃(0001), with 15.3 bridging OH per nm²", "species": "What this step leaves on the surface.", "step": "Oxidant's insertion, on hydroxylated α-Al₂O₃(0001), with 15.3 bridging OH per nm²: first AlMe₃ monomer binds at O–H and loses Me as CH₄; and in this step O₃ enters a C–H bond of the grafted group's Me", "equation": "O–AlMe₂* + O₃ → O–AlMe(CH₂–OOOH)*", "notation": "A star marks what is bound to the surface. The atoms before a grafted atom count the surface's hydrogens that its ligands have taken, and it may be bonded to more. Me is methyl.", "molecules": ["AlMe₃, trimethylaluminium (TMA)", "O₃, ozone"], "structure_from": "r²SCAN+rVV10 in our DFT code relaxed it, after a search with a learned potential. In that functional the step's energy is -2.61 eV, where a negative one is downhill. That doesn't show that the step occurs, and the product may have lower forms.", "series": ["Core levels after a step on several surfaces: first AlMe₃ monomer binds at X–H and loses Me as CH₄; and in this step O₃ enters a C–H bond of the grafted group's Me, changing the surface", "Core levels after a step on hydroxylated α-Al₂O₃(0001), with 15.3 bridging OH per nm²: first AlL₃ binds at O–H and loses L as HL; and in this step O₃ enters a C–H bond of the grafted group's L, changing the ligand L", "Core levels after a step on hydroxylated α-Al₂O₃(0001), with 15.3 bridging OH per nm²: first a precursor of Al binds at O–H and loses Me as CH₄; and in this step O₃ enters a C–H bond of the grafted group's Me, changing the rest of the precursor"], "slab": "The slab was cut from the bulk crystal, with 4 Al–O₃–Al layers, of which the lowest is held. Each outer Al was replaced by three H. Its back is bare and relaxed. Here its cell has 50 Al, 87 O, 26 H and 2 C in all, on 1.37 nm², which makes 0.73 of the added species per nm².", "definition": "A binding energy is the energy that takes one electron out of that atom's core shell, with the other electrons relaxed and the nuclei held, as in the main line of an X-ray photoelectron spectrum (XPS). It counts from the clean face's vacuum level, with the substrate's own lines held where they are on the clean face, as spectra are aligned in practice. A measured spectrum counts from the sample's Fermi level, and so lies several eV lower, so it's the distances between the lines here, the substrate's included, that compare with one. A shift is this line less the other, so that a positive one is a higher binding energy. Its initial-state part is the change in the depth of the shell's Kohn–Sham level without a hole, and its final-state part is the rest, which is negative where the hole is better screened. Satellites, multiplets and vibrations are left out.", "method": "Plane-wave PAW DFT in VASP 6.6.1, in r²SCAN, HSE06 and PBEsol, all on that one structure, with a cutoff of 450 eV, real-space projectors, Gaussian smearing of 0.05 eV, the Γ point, and the Coulomb kernel cut off across the vacuum. The PAW files are Al_GW, O, H and C. Each energy is the difference of two self-consistent total energies, with and without the hole (ΔSCF). The hole is spherical and has no spin, and the rest of the core is frozen. The runs have no spin. The electron leaves the slab. Our own classical correction turns the thin slab, with a hole in every cell, into a thick solid with one hole. It treats the hole as a charge in a layered dielectric (after Komsa and Pasquarello, Phys. Rev. Lett. 110, 095505, 2013), whose permittivity is the slab's own answer to a field in r²SCAN. With a hole the bands' fillings are held, with few or no empty bands, so VASP's warnings of too few bands and of their order are expected. The energy is minimised until a step gains under 3 meV, or for at most 16 steps (twice, if those still gain over 30), in PBEsol from the ground state's orbitals, and then in each other functional from the last one's. That aims at the state which grows out of the ground state, though where the hole pulls an empty level down, electrons can drift into it. Charges are Bader's, from critic2, and count the hole's own. They're only a rough guide to a shift, since a hole makes its atom's basin swell, and the border between two atoms of one element moves easily. So a species' gain of Bader electrons overstates what the hole draws from the slab, most of all where its atom is bonded to the surface. A bond here is a distance within about 0.4 Å of the sum of two covalent radii. For H that is 0.3 Å, so a line's fragment may be named without an H that bridges to the surface.", "scale": "The calculation gives only differences, so each functional is made to match one measured line of each element, which no shift depends on: Al 2p3/2 at 72.7 eV from the Fermi level in aluminium (as given by Preobrajenski et al., 2021), with HSE06 made to match r²SCAN on AlCl3 gas instead; O 1s at 539.9 eV in H2O gas (as given by Ozaki et al., 2016); C 1s at 290.84 eV in CH4 gas (as given by Wang and Chong, 2025). ", "known_errors": "Our lab check was on OH, water and small molecules on oxides, half of them on TiO₂. r²SCAN missed 14 measured shifts between two lines of one element in one sample by 0.30 eV on average, or 11% of their mean size (HSE06 by 0.31 eV and PBEsol by 0.29 eV), and by 1.1 at most, and had the right sign in 14 of the 14 of 0.2 eV or more. It missed 4 distances between lines of unlike elements by 0.34 eV on average, or 0.16% (HSE06 by 0.26 eV and PBEsol by 0.53 eV), and by 0.5 at most. That met our own marks. It had no case like this one, with such a species on this sort of substrate, so these values' errors may be larger. The scale of Al is set in a metallic crystal, and carries over to other materials less well. On such scales r²SCAN's binding energies of gases were off from measurements by -0.1 to +0.1 eV for Sn, -1.2 to -0.3 eV for Ti, -1.1 to -0.3 eV for Cr, +0.3 to +0.4 eV for Fe and +0.2 to +0.9 eV for Co (at most 0.3%), and no other element was tested. A distance between such a line and another element's has that error too, and shifts between like compounds should be surer. On the molecules by which we chose the PAW files, r²SCAN's shifts differed on average from those of all-electron PySCF, whose whole core relaxes, by 0.15 eV for Al (6%; 6 molecules; 0.09 eV in the final-state part alone), 0.03 eV for O (2%; 8 molecules; 0.05 eV in the final-state part alone) and 0.05 eV for C (1%; 10 molecules; 0.03 eV in the final-state part alone). In tests on a few insulators and semiconductors, a line moved by 0.03 eV on average and 0.16 at most with the holes twice as far apart, at the same coverage (21 holes, in PBEsol); by 0.03 eV on average and 0.10 at most with a thicker slab (9 holes, in PBEsol); by 0.01 eV on average and 0.08 at most with a finer k-mesh (15 holes, in PBEsol); by 0.03 eV on average and 0.13 at most with a cutoff of 600 eV and exact projectors (9 holes, in r²SCAN). Between our thin slabs of one compound, the distance of the substrate's own lines from each other varies by up to about 0.4 eV (0.7 in SrTiO₃). No shift of a surface species from a free molecule was checked against measurements, and such a one also has the error of the face's vacuum level. The lines are for this coverage, and include the field of the species in the other cells. In three PBEsol tests outside metals, a quarter of the coverage moved a line by 0.14 to 0.37 eV, or 14 to 27% of the species' change to the vacuum level. A line also depends on its structure: bonds 0.02 Å shorter moved one molecule's Hf 4f by 0.22 eV.", "doubts_on_the_structure": ["Each line's atom is described by its bonds in the structure that was used."], "substrate": {"about": "Its own lines are of a hole on one atom near the clean slab's middle, which is only 4 Å under its outermost atoms, moved by their initial-state shifts to the mean of that element's atoms there.", "binding_energy_eV": {"Al 2p3/2": {"r²SCAN": 77.52, "HSE06": 77.42, "PBEsol": 77.28}, "O 1s": {"r²SCAN": 534.24, "HSE06": 534.16, "PBEsol": 534.34}}, "standard_deviation_of_those_atoms'_levels_in_r²SCAN_eV": {"Al": 0.13, "O": 0.04}, "electronic_permittivity_in_the_slab's_middle_in_r²SCAN": 3.1, "change_of_the_vacuum_level_from_the_clean_face's_in_r²SCAN_eV": 0.93}, "lines": [{"line": "Al 2p3/2", "atom": "Al1", "which_is": "Al in C2H6AlO3, bonded to 2 C and O, and to 2 O of the surface", "atoms_like_it_with_itself": 1, "bond_lengths_ang": {"C": [1.99, 2.04], "O": [2.13], "surface O": [1.79, 2.06]}, "height_over_the_clean_face's_outermost_heavy_atom_ang": 1.5, "binding_energy_eV": {"r²SCAN": 77.28, "HSE06": 77.22, "PBEsol": 77.14}, "shifts": [{"from": "the substrate's own line", "eV": {"r²SCAN": -0.24, "HSE06": -0.2, "PBEsol": -0.14}, "initial-state_part_in_r²SCAN_eV": -0.35, "final-state_part_in_r²SCAN_eV": 0.11}, {"from": "free AlMe3's Al bonded to 3 C", "eV": {"r²SCAN": -2.06, "HSE06": -2.08, "PBEsol": -2.18}, "initial-state_part_in_r²SCAN_eV": -0.93, "final-state_part_in_r²SCAN_eV": -1.13}], "in_r²SCAN": {"bader_charge_without_and_with_the_hole_e": [2.39, 2.57], "species'_gain_of_bader_electrons_with_the_hole": 0.26, "correction_for_the_hole's_images_already_included_eV": 2.43}}, {"line": "O 1s", "atom": "O2", "which_is": "O in C2H6AlO3, bonded to H, O and Al", "atoms_like_it_with_itself": 1, "bond_lengths_ang": {"H": [1.02], "O": [1.44], "Al": [2.13]}, "hydrogen_bonds": ["donated to O, 1.59 Å from the H"], "height_over_the_clean_face's_outermost_heavy_atom_ang": 2.2, "binding_energy_eV": {"r²SCAN": 537.62, "HSE06": 537.79, "PBEsol": 537.54}, "shifts": [{"from": "the substrate's own line", "eV": {"r²SCAN": 3.38, "HSE06": 3.63, "PBEsol": 3.2}, "initial-state_part_in_r²SCAN_eV": 3.4, "final-state_part_in_r²SCAN_eV": -0.02}, {"from": "free O3's O bonded to O", "eV": {"r²SCAN": -4.13, "HSE06": -3.97, "PBEsol": -4.23}, "initial-state_part_in_r²SCAN_eV": -2.09, "final-state_part_in_r²SCAN_eV": -2.04}], "in_r²SCAN": {"bader_charge_without_and_with_the_hole_e": [-0.77, -0.5], "species'_gain_of_bader_electrons_with_the_hole": 0.15, "correction_for_the_hole's_images_already_included_eV": 2.48}}, {"line": "C 1s", "atom": "C3", "which_is": "C in C2H6AlO3, bonded to 2 H, O and Al", "atoms_like_it_with_itself": 1, "bond_lengths_ang": {"H": [1.09, 1.1], "O": [1.44], "Al": [2.04]}, "height_over_the_clean_face's_outermost_heavy_atom_ang": 2.6, "binding_energy_eV": {"r²SCAN": 288.85, "HSE06": 288.91, "PBEsol": 288.93}, "shifts": [{"from": "free AlMe3's C bonded to 3 H and Al", "eV": {"r²SCAN": -0.6, "HSE06": -0.57, "PBEsol": -0.61}, "initial-state_part_in_r²SCAN_eV": 0.4, "final-state_part_in_r²SCAN_eV": -1.0}], "in_r²SCAN": {"bader_charge_without_and_with_the_hole_e": [-0.12, -0.78], "species'_gain_of_bader_electrons_with_the_hole": 0.12, "correction_for_the_hole's_images_already_included_eV": 2.54}}, {"line": "O 1s", "atom": "O4", "which_is": "O in C2H6AlO3, bonded to C and O", "atoms_like_it_with_itself": 1, "bond_lengths_ang": {"C": [1.44], "O": [1.47]}, "hydrogen_bonds": ["accepted from O, 1.88 Å from the H"], "height_over_the_clean_face's_outermost_heavy_atom_ang": 2.7, "doubt": "Its energy was slow to settle, probably as electrons drifted into a level that the hole pulls down. So every functional's value may include some or all of that transfer, and a measured line may be split, or lie higher. ", "binding_energy_eV": {"r²SCAN": 537.48, "HSE06": 537.65, "PBEsol": 537.52}, "shifts": [{"from": "the substrate's own line", "eV": {"r²SCAN": 3.24, "HSE06": 3.49, "PBEsol": 3.17}, "initial-state_part_in_r²SCAN_eV": 3.2, "final-state_part_in_r²SCAN_eV": 0.04}, {"from": "free O3's O bonded to O", "eV": {"r²SCAN": -4.27, "HSE06": -4.11, "PBEsol": -4.26}, "initial-state_part_in_r²SCAN_eV": -2.29, "final-state_part_in_r²SCAN_eV": -1.98}], "in_r²SCAN": {"bader_charge_without_and_with_the_hole_e": [-0.59, -0.35], "species'_gain_of_bader_electrons_with_the_hole": 0.15, "correction_for_the_hole's_images_already_included_eV": 2.52}}, {"line": "O 1s", "atom": "O5", "which_is": "O in C2H6AlO3, bonded to 2 O", "atoms_like_it_with_itself": 1, "bond_lengths_ang": {"O": [1.44, 1.47]}, "height_over_the_clean_face's_outermost_heavy_atom_ang": 3.1, "doubt": "Its energy was slow to settle, probably as electrons drifted into a level that the hole pulls down. So every functional's value may include some or all of that transfer, and a measured line may be split, or lie higher. ", "binding_energy_eV": {"r²SCAN": 538.38, "HSE06": 538.66, "PBEsol": 538.31}, "shifts": [{"from": "the substrate's own line", "eV": {"r²SCAN": 4.14, "HSE06": 4.51, "PBEsol": 3.97}, "initial-state_part_in_r²SCAN_eV": 4.37, "final-state_part_in_r²SCAN_eV": -0.23}, {"from": "free O3's O bonded to 2 O", "eV": {"r²SCAN": -8.92, "HSE06": -8.86, "PBEsol": -8.94}, "initial-state_part_in_r²SCAN_eV": -6.13, "final-state_part_in_r²SCAN_eV": -2.79}], "in_r²SCAN": {"bader_charge_without_and_with_the_hole_e": [-0.07, 0.01], "species'_gain_of_bader_electrons_with_the_hole": 0.18, "correction_for_the_hole's_images_already_included_eV": 2.51}}, {"line": "C 1s", "atom": "C6", "which_is": "C in C2H6AlO3, bonded to 3 H and Al", "atoms_like_it_with_itself": 1, "bond_lengths_ang": {"H": [1.1, 1.1, 1.1], "Al": [1.99]}, "height_over_the_clean_face's_outermost_heavy_atom_ang": 2.7, "binding_energy_eV": {"r²SCAN": 287.44, "HSE06": 287.45, "PBEsol": 287.54}, "shifts": [{"from": "free AlMe3's C bonded to 3 H and Al", "eV": {"r²SCAN": -2.02, "HSE06": -2.03, "PBEsol": -2.0}, "initial-state_part_in_r²SCAN_eV": -1.13, "final-state_part_in_r²SCAN_eV": -0.89}], "in_r²SCAN": {"bader_charge_without_and_with_the_hole_e": [-0.72, -1.35], "species'_gain_of_bader_electrons_with_the_hole": 0.11, "correction_for_the_hole's_images_already_included_eV": 2.55}}, {"line": "O 1s", "atom": "O7", "which_is": "surface O bonded to H and 2 Al, and to Al of the species", "atoms_like_it_with_itself": 1, "bond_lengths_ang": {"H": [0.98], "Al": [1.88, 2.12], "species Al": [2.06]}, "hydrogen_bonds": ["donated to O, 1.96 Å from the H", "donated to O, 2.19 Å from the H"], "height_over_the_clean_face's_outermost_heavy_atom_ang": 0.1, "binding_energy_eV": {"r²SCAN": 535.94, "HSE06": 535.85, "PBEsol": 535.9}, "shifts": [{"from": "the substrate's own line", "eV": {"r²SCAN": 1.7, "HSE06": 1.7, "PBEsol": 1.56}, "initial-state_part_in_r²SCAN_eV": 1.21, "final-state_part_in_r²SCAN_eV": 0.49}], "in_r²SCAN": {"bader_charge_without_and_with_the_hole_e": [-1.55, -0.95], "correction_for_the_hole's_images_already_included_eV": 2.24}}, {"line": "O 1s", "atom": "O8", "which_is": "surface O bonded to 2 Al, and to Al of the species", "atoms_like_it_with_itself": 1, "bond_lengths_ang": {"Al": [1.8, 1.88], "species Al": [1.79]}, "hydrogen_bonds": ["accepted from O, 2.22 Å from the H"], "height_over_the_clean_face's_outermost_heavy_atom_ang": 0.0, "binding_energy_eV": {"r²SCAN": 533.92, "HSE06": 533.85, "PBEsol": 534.03}, "shifts": [{"from": "the substrate's own line", "eV": {"r²SCAN": -0.32, "HSE06": -0.31, "PBEsol": -0.31}, "initial-state_part_in_r²SCAN_eV": -0.61, "final-state_part_in_r²SCAN_eV": 0.29}], "in_r²SCAN": {"bader_charge_without_and_with_the_hole_e": [-1.64, -0.93], "correction_for_the_hole's_images_already_included_eV": 2.24}}], "agreement_of_the_functionals": {"shifts_whose_sign_they_agree_on": 12, "shifts_whose_sign_they_disagree_on": 0, "their_mean_span": "0.19 eV, or 6% of the shifts' mean size"}, "clean_face's_top_atoms'_binding_energies_in_r²SCAN_eV": ["O bonded to H and 2 Al, 0.0 Å deep: 535.89", "Al bonded to 6 O, 0.9 Å deep: 77.47", "Al bonded to 6 O, 1.2 Å deep: 77.80", "O bonded to 4 Al, 2.2 Å deep: 534.48"], "structure": {"about": "In Å, with z along the outward normal. The atoms with lines are numbered, and the rest of the species and the slab's nearest atoms follow.", "cell_ang": [[12.576, 0.0, 0.0], [-6.288, 10.891, 0.0], [0.0, 0.0, 21.0]], "atoms": ["Al1 0.00 0.00 0.00", "O2 -0.39 1.97 0.69", "C3 1.69 0.37 1.08", "O4 1.90 1.80 1.18", "O5 0.63 2.40 1.60", "C6 -1.26 -1.00 1.18", "O7 0.87 -1.26 -1.37", "O8 -0.72 0.67 -1.50", "H -0.29 2.60 -0.10", "H 2.59 0.05 0.53", "H 1.71 -0.05 2.09", "H -1.05 -0.62 2.18", "H -2.33 -0.81 1.01", "H -1.11 -2.08 1.23", "H 1.70 -0.76 -1.48", "O -0.09 3.36 -1.48", "Al 0.30 1.82 -2.43", "Al -0.62 -0.71 -2.77", "Al 1.18 -2.80 -2.39", "H 2.02 1.74 -0.69", "H -1.67 -1.52 -0.68", "H 0.69 3.96 -1.47", "H -2.93 0.87 -1.47", "H 4.06 -1.11 -0.71", "H -2.56 3.24 -0.65", "O 3.66 -0.82 -1.53", "O 0.59 0.40 -3.69", "O -1.75 -1.73 -1.62", "O 1.86 1.43 -1.59", "O -0.17 -2.32 -3.64", "O 2.31 -1.84 -3.64", "O 2.73 -3.27 -1.57", "O -1.08 2.33 -3.66", "O 0.06 -3.92 -1.51", "O -2.65 2.95 -1.56", "O -2.18 -0.29 -3.69", "H 3.06 3.58 -0.67", "H -1.37 5.16 -0.67"]}, "run_times": ["the ground state of a slab in VASP, in PBEsol and then r²SCAN and then HSE06, with its answer to a field (165 atoms): 2,481 s on 16 vCPUs (AMD EPYC).", "a core hole of a slab in VASP, in PBEsol and then r²SCAN and then HSE06, 8 runs (165 atoms): 759 to 2,179 s each on 16 vCPUs (AMD EPYC, Intel Xeon)."]}